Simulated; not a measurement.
{"formula": "Ba3LaO4", "space_group": "C2/m", "property": "relaxed structure and formation energy", "method": {"name": "r²SCAN", "program": "dft", "known_error": "On oxides and halides in our tests, it missed measured formation enthalpies by 0.07 eV per atom and volumes by 1% on average. Its competing phases and elements may have used one too. Put on one zero, their energies agreed within 0.13 meV per atom in nine of ten, but about one magnetic run in fifty ended in another state."}, "notes": ["A learned potential took the relaxation's first steps, and DFT finished it. No distortion of lower symmetry was looked for, except any that an order of spins or orbitals brings, so the crystal may be unstable against one.", "The hull is built from a list of measured and predicted phases of these elements, in the same method. Most of those were relaxed by a learned potential and then loosely by DFT, which in a few left the potential's cell as it was.", "The states at the Fermi level are averaged over about 0.1 eV.", "A label such as Ba1 counts that element's sites, in the structure's order.", "The formation energy is relative to bcc Ba, double hcp La and O₂ molecules.", "Our list of phases has no other structure of this formula, so none was compared."], "structure": {"cell": {"a": 12.769, "b": 3.802, "c": 6.685, "beta": 100.61}, "sites": [["Ba", "2a", 0, 0, 0], ["Ba", "4i", 0.2509, 0, 0.7499], ["La", "2d", 0, 0.5, 0.5], ["O", "4i", 0.1083, 0, 0.395], ["O", "4i", 0.3815, 0, 0.1571]], "relaxed_in": "r²SCAN", "before_relaxation": {"source": "a calculated one, made by putting other elements into a structure from the Materials Project or the Crystallography Open Database and relaxing it with the learned potential PET-OMat", "space_group": "C2/m", "cell": {"a": 12.908, "b": 3.84, "c": 6.749, "beta": 100.69}, "sites": [["Ba", "2a", 0, 0, 0], ["Ba", "4i", 0.2506, 0, 0.7494], ["La", "2d", 0, 0.5, 0.5], ["O", "4i", 0.107, 0, 0.3957], ["O", "4i", 0.383, 0, 0.1598]]}}, "values": {"formation_energy_eV_per_atom": -2.86, "energy_above_hull_meV_per_atom": 25, "cohesive_energy_eV_per_atom": 5.54, "band_gap_eV": 0.0, "states_at_fermi_level_per_eV_per_atom": 0.23, "unenhanced_sommerfeld_coefficient_mJ_per_K2_per_mol_of_atoms": 0.54, "density_g_per_cm3": 6.4, "volume_Å3_per_atom": 19.94, "magnetic_order": "none", "dimensions_of_bonding": 3, "is_polar": false, "nearest_neighbours_Å": {"La–O": 2.5, "Ba–O": 2.69}, "neighbours": {"Ba1": "6 O (2 at 2.75 and 4 at 2.76 Å) [BaO₆ octahedron, angles 81 to 99°]", "Ba2": "6 O at 2.69 to 2.92 Å [BaO₆ octahedron, angles 82 to 94°]", "La": "6 O (2 at 2.50 and 4 at 2.53 Å) [LaO₆ octahedron, angles 82 to 98°]", "O1": "2 La at 2.53 Å and 4 Ba (1 at 2.71, 1 at 2.75 and 2 at 2.90 Å)", "O2": "1 La at 2.50 Å and 5 Ba (2 at 2.69, 2 at 2.76 and 1 at 2.92 Å)"}, "shortest_distances_of_other_pairs_Å": {"Ba–Ba": 3.8, "La–La": 3.8, "Ba–La": 3.83}, "lowest_mixture_of_other_formulas": [{"formula": "BaLa2O4", "space_group": "Pnma", "share_of_atoms": 0.438, "formation_energy_eV_per_atom": -3.432, "structure_is_from": "the Materials Project"}, {"formula": "BaO", "space_group": "Fm-3m", "share_of_atoms": 0.375, "formation_energy_eV_per_atom": -2.759, "structure_is_from": "the Materials Project"}, {"formula": "Ba2O", "space_group": "Ibam", "share_of_atoms": 0.188, "formation_energy_eV_per_atom": -1.86, "structure_is_from": "our own calculations"}], "energy_above_that_mixture_meV_per_atom": 25}, "notes_on_the_results": {"notes": ["No lower state came from starting with parallel spins."]}, "run_times": {"relaxation_and_ground_state": ["r²SCAN single point, 4 runs (8 atoms): from 6 s (72 k-points, spin-polarised) to 12 s (128 k-points, spin-polarised, light settings) on 4 vCPUs (AMD EPYC), summing to 36 s.", "r²SCAN single point (8 atoms, 640 k-points): 9 s on 16 vCPUs (AMD EPYC).", "r²SCAN relaxation (8 atoms, 240 k-points, 5 steps): 9 s on 16 vCPUs (AMD EPYC).", "r²SCAN single point with band energies (8 atoms, 288 k-points, bands at 424 k-points): 11 s on 16 vCPUs (AMD EPYC).", "Together these used 10 vCPU-minutes."]}}